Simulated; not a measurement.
{"formula": "La6YAl2", "space_group": "C2/m", "property": "Bader charges", "method": {"name": "r²SCAN, with Bader's analysis of the density", "program": "our DFT code", "known_error": "In our tests on over 100 crystals, our DFT code's and VASP's mean charges of an element differed by 0.01 e in the median, and by about 0.3 e at most, in perchlorates, where our DFT code's match a calculation with all the electrons."}, "notes": ["Sites are numbered by element in the order of the structure's list, and are given only where an element's atoms differ by 0.05 e or more.", "A Bader charge is not an oxidation state: in a salt it's usually smaller, and in an alloy it also counts how the atoms share the space.", "Our own script averages the atoms' charges, and gives any maximum of the density on a bond between two like atoms of a non-metal or metalloid to those atoms."], "caution": "Some of these results are doubtful; see the notes after them.", "structure": {"cell": {"a": 13.381, "b": 3.853, "c": 12.123, "beta": 108.16}, "sites": [["La", "4i", 0.0338, 0, 0.3287], ["La", "4i", 0.3049, 0, 0.3957], ["La", "4i", 0.3199, 0, 0.1243], ["Y", "2a", 0, 0, 0], ["Al", "4i", 0.3548, 0, 0.8182]], "relaxed_in": "r²SCAN", "starting_structure": "a calculated one from the Alexandria database"}, "values": {"mean_charges_e": null}, "ground_state": {"method": "r²SCAN", "program": "our DFT code", "energy_above_hull_meV_per_atom": 46, "magnetic_order": "antiferromagnetic", "kind_of_order_is_decided_in_this_method": false}, "notes_on_the_results": {"notes": ["A run for this analysis departs from the ground state's: a moment differs by 0.18 μB. So one of the two isn't converged, or they are in different states. For that reason its figures, which follow, don't count as the crystal's values.", "Bader charges, in e, as each element's mean: La +0.36, Y +1.11 and Al −1.64.", "Where an element's atoms differ, their charges by site are: La1 +0.37, La2 +0.29 and La3 +0.42.", "The atoms' regions have mean volumes, in Å³, of: La 34.0, Y 22.4 and Al 35.1.", "The remaining notes are on the crystal's structure and ground state.", "The magnetic order is undecided, since the lowest states are too close to rank with confidence. DFT often gives a metal weak moments that the real one lacks, so this one's may not be real."]}, "run_times": {"this_property": ["Our DFT code, r²SCAN single point with Bader charges, 2 runs (18 atoms, 192 k-points, spin-polarised): 4.0 to 4.5 min each on 16 vCPUs (AMD EPYC)."]}}